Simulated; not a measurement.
{"formula": "Ag2GeTe2Se", "space_group": "Cmc2_1", "property": "dielectric response", "method": {"name": "r²SCAN perturbation theory for the field, and r²SCAN+rVV10 finite displacements for the vibrations, at 0 K", "program": "dft", "known_error": "In our tests against measurements, in r²SCAN, electronic permittivities over 5, in transition metals' compounds, were typically 16% too high (12 crystals), and static ones under 20 in those compounds were 13% off (10, mostly measured at room temperature)."}, "notes": ["The indices and the reflectance, at normal incidence, hold well below the gap and above the vibrations, and the polarisability is by Clausius and Mossotti's relation. A single permittivity is a mean over directions, and the single index and the reflectance follow from the mean electronic permittivity. The principal indices are listed lowest first, and the birefringence is their spread.", "Tensors have x along a and y in the plane of a and b, and a Born tensor is that of the atom at its site's listed position, with a row for each direction of the field.", "The listed frequencies are harmonic, at Γ and transverse, with each degenerate set given once. Stability away from Γ wasn't calculated.", "The static permittivity is for a cell that keeps its shape, so it leaves out any part from a piezoelectric strain.", "The values leave out spin–orbit coupling.", "The remaining notes are on the crystal's structure and ground state.", "r²SCAN+rVV10 puts Cu's and Ag's filled d levels too high, so such a compound's gap is typically 0.6 to 1.1 eV too narrow, and can close."], "caution": "Some of these results are doubtful; see the notes after them.", "structure": {"cell": {"a": 13.163, "b": 7.478, "c": 7.023}, "sites": [["Ag", "8b", 0.1513, 0.165, 0], ["Ge", "4a", 0, 0.3503, 0.4902], ["Te", "8b", 0.1616, 0.1884, 0.3897], ["Se", "4a", 0, 0.3504, 0.851]], "relaxed_in": "r²SCAN+rVV10", "starting_structure": "a calculated one from the Alexandria database"}, "values": {"static_permittivity": 15.9, "electronic_permittivity": 13.1, "ionic_permittivity": 2.74, "refractive_index": 3.62, "principal_refractive_indices": [3.518, 3.518, 3.822], "birefringence": 0.304, "reflectance_below_the_gap": 0.322, "electronic_polarisability_Å3_per_formula_unit": 33.1, "static_permittivity_tensor": [[14.3, 0, 0], [0, 14.9, 0], [0, 0, 18.3]], "electronic_permittivity_tensor": [[12.4, 0, 0], [0, 12.4, 0], [0, 0, 14.6]], "born_charges_e": [{"site": "Ag", "mean": 1.11, "tensor": [[1.2, -0.04, -0.02], [0.23, 1.05, -0.03], [-0.24, 0.2, 1.07]]}, {"site": "Ge", "mean": 2.93, "tensor": [[2.65, 0, 0], [0, 2.69, 0.84], [0, -0.75, 3.45]]}, {"site": "Te", "mean": -1.41, "tensor": [[-1.99, 0.11, 0.19], [0.4, -1.11, -0.24], [0.11, 0.01, -1.14]]}, {"site": "Se", "mean": -2.32, "tensor": [[-1.07, 0, 0], [0, -2.56, -1.7], [0, -1.59, -3.32]]}], "infrared_active_frequencies_cm-1": [25, 28, 42, 43, 50, 56, 76, 89, 101, 113, 114, 129, 132, 134, 139, 140, 143, 150, 158, 158, 194, 195, 226, 239, 242], "permittivity_that_each_adds": [0.07, 0.0, 0.1, 0.01, 0.03, 0.06, 0.01, 0.18, 0.06, 0.06, 0.0, 0.12, 0.02, 0.35, 0.0, 0.0, 0.03, 0.14, 0.05, 0.06, 0.13, 0.76, 0.01, 0.27, 0.23], "other_optical_frequencies_cm-1": [19, 29, 54, 96, 115, 134, 150, 244], "highest_polar_longitudinal_frequency_cm-1": 249}, "ground_state": {"method": "r²SCAN+rVV10", "program": "dft", "energy_above_hull_meV_per_atom": 44, "magnetic_order": "none"}, "notes_on_the_results": {"notes": ["The least direct gap is only 0.34 eV in r²SCAN+rVV10, whose gaps are usually too narrow, so the electronic permittivity and the figures that grow with it may be too large. In our tests r²SCAN's ε∞ was 7% above measurement in GaAs, but 29% in Cu₂O, whose band edge has d states.", "Of the 2.74 that the ions add to the mean permittivity, 0.76 comes from the vibration at 195 cm⁻¹ (kinetic energy 49% Se and 43% Ge), 0.35 from that at 134 cm⁻¹ (55% Te and 39% Ag) and 0.27 from that at 239 cm⁻¹ (62% Ge and 35% Se). The lowest vibration that adds 0.1 or more is at 89 cm⁻¹ (76% Ag and 13% Te), and adds 0.18. The polar vibrations' mean frequency, weighted by what each adds and taken over inverse squares, is 117 cm⁻¹. That leaves out those under 42 cm⁻¹, which together add only 0.07.", "The lowest optical vibration's kinetic energy is 58% Ag and 33% Te, and the highest one's 73% Ge and 27% Te.", "The lowest frequency is too near zero to tell whether the crystal would distort, since for such a vibration a real one under 20 cm⁻¹ can't be told from an imaginary one.", "With so narrow a gap the electronic permittivity can be far off."]}, "run_times": {"this_property": ["r²SCAN+rVV10 finite-difference Γ-point phonons with their ground state (12 atoms, 120 k-points): 3.8 min on 16 vCPUs (AMD EPYC).", "r²SCAN DFPT permittivity and Born charges with their ground state (12 atoms, 120 k-points, further k-points of its own for the field's response): 3.7 min on 16 vCPUs (AMD EPYC).", "Together these used 2.0 vCPU-hours."]}}